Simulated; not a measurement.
{"formula": "Ta2Nb", "space_group": "P-3m1", "property": "optical response and colour of a metal", "method": {"name": "r²SCAN", "program": "dft", "known_error": "In our tests on 21 metals, its reflectance near 633 nm missed the measured one by 4 percentage points in the median, but by 19 to 28 in copper, TiN and AuAl₂, and in an earlier test by 38 in VN."}, "notes": ["The spectrum is that of independent particles, without local fields or spin–orbit coupling. The free electrons' damping isn't calculated, but taken as 0.1 eV. The transitions between bands are smeared by 0.1 eV, and their lifetimes, which would smooth peaks and dips, are left out.", "A reflectance is a flat surface's at normal incidence, and the colour is that of its mirror reflection in daylight. They and ε are means over polarisations. The film is free-standing and has that mean ε, and the sunlight is AM1.5G. The sphere is far smaller than the wavelength, and a value for a range is a mean over photon energy. The dip is the lowest clear local minimum from 390 to 750 nm, and its place is only rough.", "The lowest plasmon is taken as the first energy at which ε₁ rises through zero with an ε₂ under 2, or under 5 if that zero is sharp. The strongest peak of energy loss can lie far higher. Over 8 eV ε₁ often grazes zero, so the plasmon can be many eV wide, and another zero could have counted. Its energy hasn't been tested against measurement."], "values": {"unscreened_plasma_energy_of_free_electrons_eV": 6.87, "polarisation_of_plasmon_and_onset": "none, as they are those of the mean ε", "lowest_plasmon_eV": 21.79, "interband_onset_eV": null, "reflectance_percent": {"450 nm": 46, "550 nm": 43, "633 nm": 52, "650 nm": 56}, "permittivity_at_633_nm": {"ε1": -3.9, "ε2": 9.6}, "dip_in_reflectance": {"wavelength_nm": 500, "reflectance_percent": 43}, "interband_ε2": {"0.5 eV": 144, "0.75 eV": 37, "1 eV": 17, "1.25 eV": 13, "1.5 eV": 11, "2 eV": 9.3, "3 eV": 17, "5 eV": 17}, "plasmonic_quality_−ε1/ε2_at_633_nm": 0.41, "colour_CIELAB": {"L*": 73, "a*": 6, "b*": -1, "C*": 6}, "sunlight_absorbed_by_an_opaque_piece_percent": 32, "daylight_through_a_10_nm_film_percent": 36, "width_of_hyperbolic_range_eV": 0.0, "absorption_of_a_small_sphere_in_water_um2_per_um3": {"400 to 700 nm": 17, "700 to 1350 nm": 3.7}, "mean_interband_ε2_from_800_to_2500_nm": 32}, "structure": {"cell": {"a": 4.67, "c": 2.866}, "sites": [["Ta", "2d", "1/3", "2/3", 0.3097], ["Nb", "1a", 0, 0, 0]], "relaxed_in": "r²SCAN", "starting_structure": "a calculated one from the Open Quantum Materials Database"}, "ground_state": {"method": "r²SCAN", "program": "dft", "energy_above_hull_meV_per_atom": 0, "magnetic_order": "none"}, "notes_on_the_results": {"notes": ["The mean ε₁ first rises through zero at 2.13 eV, but with an ε₂ of 11 that is too damped to count as a plasmon. The lowest zero that is sharp, or has little loss, is the plasmon at 21.79 eV.", "Up to 8 eV, the mean ε₂ of the transitions between bands has local peaks of 18 at 3.2 eV and 22 at 5.4 eV. It is already over 1 at 0.3 eV, the lowest energy that is looked at, so no onset is given. A clear window, in which it stays under 1 just above the plasmon, is looked for only where the plasmon lies under 5 eV.", "Between 0.5 and 5 eV, a small sphere of it in water absorbs with its most prominent peak at 1.97 eV, where its cross-section for each volume is 22 μm² per μm³ and ε is −3.6 + 9.6i. By 5 eV that cross-section has risen further, to 27. The sphere's plasmon needs ε₁ near −3.5 and a small ε₂.", "From 3.60 eV to 3.94 eV, ε₁ is negative for one polarisation and positive for another. But to count as hyperbolic it has to be larger in size than ε₂ in both, and no such range is 0.05 eV wide. Within that stretch it comes nearest at 3.79 eV, where ε is −0.67 + 15i across c and 0.66 + 14i along c."]}, "run_times": {"this_property": ["r²SCAN single point with independent-particle optics (3 atoms, 1,125 k-points, 53 bands, k·p interpolation between the k-points): 39 s on 4 vCPUs (AMD EPYC)."]}}